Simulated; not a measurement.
{"formula": "EuAl3(BO3)4", "space_group": "C2", "property": "lattice thermal conductivity", "of": {"temperature_K": 600}, "method": {"name": "the phonons' Boltzmann equation with three-phonon, four-phonon and isotope scattering but none by spins, and wave-like tunnelling between branches, on forces from r²SCAN", "program": "The DFT code, phono3py 4.13 and FourPhonon 1.3, with our own scripts for the force constants", "known_error": "In our test of r²SCAN near 300 K on 44 crystals that are bonded in three dimensions, it lay typically 13% above single crystals' measured values and 50% above polycrystals', and one in ten was off by a factor of 2. None of those was a metal or a magnet, or held hydrogen."}, "notes": ["The crystal is taken as perfectly ordered, and any mixing of its elements on one kind of site, as in a solid solution, would usually lower the conductivity, and greatly if their masses differ widely.", "The conductivity is a mean over directions, for the perfect lattice as it is at 0 K, whether or not that survives to this temperature.", "The force constants were fitted to the forces in 142 randomly displaced supercells, with Born charges found by perturbation theory with PBEsol+U, on the crystal as relaxed in that, with a U of 8.8 eV on Eu.", "The forces are those of the ferromagnetic state that was calculated, at 0 K. Heat that the spins carry is left out, and so is their scattering of phonons. That scattering would lower the lattice's part, above all where the spins are disordered. In our test at 300 K, MnF₂, MnO and MnTe, and NiO and Fe₂O₃ with a U, came out at 0.7 to 1.4 times their measured conductivities, but Cr₂O₃ at 3.4 times.", "The strongest bonds set the cubic forces' share, which says little of a loosely held atom.", "The carriers' medians are weighted by the heat that each mode carries, and that of the free path needn't be the product of the other two. These medians follow whichever modes still carry the heat, so more scattering can raise them.", "Branches are counted from the lowest at each wavevector.", "The phonons' mesh has 350 wavevectors, and a listed mode's share of the heat is that of all its equivalent wavevectors together. The modes nearest Γ also stand for the longer waves that the mesh misses, so their shares, and those of the lowest frequencies, depend on the mesh.", "Tunnelling between branches is in the conductivity, and is left out of the shares of the heat and of the medians.", "An element's sites are numbered in the order in which the structure lists them.", "The heat capacity and the diffusivity too are the vibrations' alone.", "Wavevectors q are in the reciprocal axes of the conventional cell.", "The remaining notes are on the crystal's structure and ground state.", "r²SCAN puts Eu's filled 4f levels too high, which narrows the gap of a compound of divalent Eu or closes it, and its volume can be 5% too small. It also binds trivalent Eu too weakly, by about 0.6 eV for each Eu atom beyond its usual error, in our test against measurement.", "Beside the open 4f shell of trivalent Ce, Eu or Yb, the gap in r²SCAN usually opens at the 4f levels, and was 4 to 8 times too narrow in our tests on five oxides.", "r²SCAN can choose the wrong magnetic order, or give one to a crystal that really has none."], "caution": "The crystal's structure or ground state is in some doubt; see the notes after the results.", "values": {"conductivity_W_per_m_K": 3.2, "conductivity_by_axis_W_per_m_K": {"a": 3.4, "b": 3.4, "c": 3.2}, "principal_conductivities_W_per_m_K": [2.6, 3.4, 3.5], "isotopically_pure_conductivity_W_per_m_K": 3.2, "conductivity_in_100_nm_grains_W_per_m_K": 3.0, "conductivity_by_axis_within_one_100_nm_grain_W_per_m_K": {"a": 3.2, "b": 3.2, "c": 3.1}, "frequency_below_which_heat_is_carried_in_100_nm_grains_cm-1": {"50%": 163, "90%": 434}, "percent_of_heat_by_the_lowest_three_branches_in_100_nm_grains": 34, "lattice_thermal_diffusivity_mm2_per_s": 0.84, "isochoric_heat_capacity_MJ_per_m3_K": 3.78, "heat_carriers": {"median_free_path_nm": 3.2, "median_speed_km_per_s": 3.0, "median_lifetime_ps": 0.97, "percent_of_heat_capacity_that_carries_half_the_heat": 3.8}, "frequency_below_which_heat_is_carried_cm-1": {"50%": 156, "90%": 425}, "percent_of_heat_by_frequency_cm-1": {"0 to 100": 34, "100 to 200": 30, "200 to 300": 18, "300 to 400": 7, "400 to 500": 4, "500 to 600": 3, "over 600": 4}, "percent_of_heat_by_branch": {"1": 9, "2": 17, "3": 10, "4": 11, "5": 9, "6": 8, "7 to 60": 35}, "modes_that_carry_the_most_heat": [{"branch": 2, "at": "q = (1/5, 0, 0)", "equivalent_wavevectors": 2, "frequency_cm-1": 48, "speed_km_per_s": 4.5, "lifetime_ps": 9.4, "percent_of_heat": 2.5}, {"branch": 3, "at": "q = (0, 1/5, 0)", "equivalent_wavevectors": 2, "frequency_cm-1": 63, "speed_km_per_s": 6.6, "lifetime_ps": 4.2, "percent_of_heat": 1.7}, {"branch": 2, "at": "q = (0, 1/5, 0)", "equivalent_wavevectors": 2, "frequency_cm-1": 37, "speed_km_per_s": 4.8, "lifetime_ps": 7.2, "percent_of_heat": 1.5}, {"branch": 3, "at": "q = (1/5, 0, 0)", "equivalent_wavevectors": 2, "frequency_cm-1": 72, "speed_km_per_s": 5.6, "lifetime_ps": 3.8, "percent_of_heat": 1.5}, {"branch": 1, "at": "q = (1/5, 0, 0)", "equivalent_wavevectors": 2, "frequency_cm-1": 44, "speed_km_per_s": 4.0, "lifetime_ps": 6.0, "percent_of_heat": 1.2}, {"branch": 2, "at": "q = (1/5, 1/5, −1/7)", "equivalent_wavevectors": 4, "frequency_cm-1": 56, "speed_km_per_s": 3.8, "lifetime_ps": 3.6, "percent_of_heat": 1.1}, {"branch": 2, "at": "q = (1/5, 1/5, 0)", "equivalent_wavevectors": 4, "frequency_cm-1": 53, "speed_km_per_s": 3.5, "lifetime_ps": 3.7, "percent_of_heat": 0.9}, {"branch": 3, "at": "q = (0, 0, 1/7)", "equivalent_wavevectors": 2, "frequency_cm-1": 67, "speed_km_per_s": 5.8, "lifetime_ps": 2.1, "percent_of_heat": 0.8}], "heat_capacity_weighted_anharmonic_linewidth_percent_of_frequency": 3.0, "cubic_forces_at_classical_thermal_displacements_percent_of_harmonic": 17, "four_phonon_percent_of_heat_carrying_phonons_scattering": 9, "tunnelling_percent_of_conductivity": 33}, "structure": {"cell": {"a": 7.308, "b": 9.226, "c": 5.925, "beta": 114.28}, "sites": [["Eu", "2a", 0, 0, 0], ["Al", "2a", 0, 0.5759, 0], ["Al", "4c", 0.2191, 0.2378, 0.5493], ["B", "2b", 0, 0.519, 0.5], ["B", "2b", 0, 0.9587, 0.5], ["B", "4c", 0.2175, 0.2945, 0.0569], ["O", "2b", 0, 0.1084, 0.5], ["O", "2b", 0, 0.3689, 0.5], ["O", "4c", 0.074, 0.5931, 0.3518], ["O", "4c", 0.1031, 0.8898, 0.3863], ["O", "4c", 0.1703, 0.2135, 0.2174], ["O", "4c", 0.1985, 0.442, 0.0362], ["O", "4c", 0.2, 0.728, 0.0897]], "relaxed_in": "r²SCAN", "starting_structure": "a calculated one from the Materials Project"}, "ground_state": {"method": "r²SCAN", "program": "dft", "energy_above_hull_meV_per_atom": 0, "magnetic_order": "ferromagnetic", "kind_of_order_is_decided_in_this_method": false}, "notes_on_the_results": {"notes": ["The direction of the lowest principal value lies 26° from the normal to a and b.", "The conductivity would be 8% higher without four-phonon scattering, and 2% lower in the relaxation-time approximation.", "Our own correction for the longest sound waves, which phono3py's mesh samples poorly, gives 5% of the conductivity.", "The grains' walls are taken to scatter every phonon. The conductivity in grains includes 1.1 W/(m K) of tunnelling, which was calculated again with the walls' scattering added to the modes' widths. The values by axis within one grain include tunnelling.", "Tunnelling isn't calculated again for the mean values without four-phonon scattering and with one isotope of each element, but is held at 1.1 W/(m K).", "By the fitted force constants, the lowest optical mode at Γ is 76 cm⁻¹, with 48% of its kinetic energy on Eu and 40% on O (11% on O7); and the lowest mode of the waves that double the cell, at q = (1/2, 1/2, 0), is 60 cm⁻¹, with 78% of its kinetic energy on Eu and 16% on O. A mode can be low because its atoms are heavy, so these shares needn't show which atom is held most loosely.", "A separate calculation of its harmonic spectrum, by frozen waves, found no imaginary mode at its own wavevectors.", "The remaining notes are on the crystal's structure and ground state.", "The crystal's relaxation began in space group R32 with 20 atoms in the primitive cell, and didn't keep that symmetry.", "Its Eu has a moment of about 6 μB, which marks it as trivalent, or nearly so. The real trivalent ion has no moment in its ground state, since its orbital moment, which is left out here, cancels its spin. r²SCAN also puts its one empty majority-spin 4f level at or just above the Fermi level, which closes any real gap or makes it far too narrow.", "The magnetic order is undecided, since the lowest states are too close to rank with confidence."]}, "run_times": {"this_property": ["Drawing of randomly displaced supercells: 3 s on 4 vCPUs (AMD EPYC).", "r²SCAN single point, 146 runs (spin-polarised): from 38 s (60 atoms, 45 k-points) to 5.0 min (100 atoms, 72 k-points) on 16 vCPUs (AMD EPYC), summing to 3.7 h.", "PBEsol+U single point, 4 runs (20 atoms, spin-polarised): from 12 s (36 k-points, light settings) to 20 s (48 k-points) on 4 vCPUs (AMD EPYC), summing to 62 s.", "PBEsol+U search for the lowest filling of the orbitals, 2 runs (20 atoms, 18 k-points, spin-polarised, light settings): 45 to 57 s each on 4 vCPUs (AMD EPYC).", "PBEsol+U relaxation, 3 runs (20 atoms, spin-polarised): from 16 s (48 k-points, 6 steps) to 36 s (245 k-points, 2 steps) on 16 vCPUs (AMD EPYC), summing to 69 s.", "PBEsol+U single point with band energies, 2 runs (20 atoms, 245 k-points, spin-polarised): 15 s (bands at 33 k-points) and 25 s (bands at 92 k-points) on 16 vCPUs (AMD EPYC).", "PBEsol+U DFPT permittivity and Born charges with their ground state (20 atoms, 84 k-points, 128-point k-mesh for the field's response in a reduced basis, 320-point k-mesh for the sum of the electric susceptibility, spin-polarised): 4.3 min on 16 vCPUs (AMD EPYC).", "phono3py and FourPhonon, phonon Boltzmann transport with three-phonon scattering and randomly sampled four-phonon processes, after a fit of force constants to given forces (20 atoms, 350 three-phonon q-points): 14 min on 16 vCPUs (AMD EPYC).", "Together these used 65 vCPU-hours."]}}